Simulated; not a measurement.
{"formula": "MgV4O8", "space_group": "Cm", "property": "electric field gradients and quadrupole couplings", "method": {"name": "r²SCAN+U (U = 1 eV on V)", "program": "dft", "known_error": "In our tests on 74 crystals, none a known magnet or with a U, 83 quadrupole couplings lay typically 10% from the measured ones, but small ones can be far off, and in four salts with nearly degenerate d orbitals Fe's Mössbauer splittings were mostly 1.6 to 3 times too large."}, "notes": ["The gradients are for atoms at rest. Vzz is the tensor's principal value of largest size. A coupling is the size of eQVzz/h, for the isotope's tabulated quadrupole moment Q (Stone, IAEA, INDC(NDS)-0833, 2021). A site's number counts its element's sites in the structure's order.", "The gradients are those of the magnetic state, whose order, uneven filling of the orbitals or slight distortion can give a site a gradient or an asymmetry that the structure's symmetry forbids. Where it makes a site's atoms differ, the largest is given. An NQR line leaves out the hyperfine field of that order, which would split it.", "The remaining notes are on the crystal's structure and ground state.", "In our tests on oxides, the gap in r²SCAN with a U missed measured ones by 0.5 eV on average, and was about as often too wide as too narrow.", "r²SCAN+U can choose the wrong magnetic order, or give one to a crystal that really has none."], "caution": "Some of these results are doubtful; see the notes after them.", "structure": {"cell": {"a": 14.229, "b": 2.949, "c": 9.357, "beta": 130.42}, "sites": [["Mg", "2a", 0, 0, 0], ["V", "2a", 0.0178, 0, 0.7067], ["V", "2a", 0.2921, 0, 0.6288], ["V", "2a", 0.5064, 0, 0.3624], ["V", "2a", 0.8087, 0, -0.0021], ["O", "2a", 0.1303, 0, 0.454], ["O", "2a", 0.2014, 0, 0.9059], ["O", "2a", 0.4545, 0, 0.1014], ["O", "2a", 0.5038, 0, 0.854], ["O", "2a", 0.5192, 0, 0.5756], ["O", "2a", 0.8118, 0, 0.7912], ["O", "2a", 0.8349, 0, 0.551], ["O", "2a", 0.8808, 0, 0.2386]], "relaxed_in": "r²SCAN+U (U = 1 eV on V)", "starting_structure": "a calculated one from the Materials Project"}, "values": {"sites": {"Mg": {"Vzz_1e21_V_per_m2": 2.95, "asymmetry": 0.16, "isotope": "25Mg", "quadrupole_coupling_size_MHz": 14.2, "highest_NQR_line_MHz": 4.24}, "V1": {"Vzz_1e21_V_per_m2": 7.09, "asymmetry": 0.05, "Vzz_axis": "at 57° to its shortest bond (to O)", "isotope": "51V", "quadrupole_coupling_size_MHz": 8.92, "highest_NQR_line_MHz": 1.91}, "V2": {"Vzz_1e21_V_per_m2": 9.23, "asymmetry": 0.14, "Vzz_axis": "at 14° to its shortest bond (to O)", "isotope": "51V", "quadrupole_coupling_size_MHz": 11.6, "highest_NQR_line_MHz": 2.48}, "V3": {"Vzz_1e21_V_per_m2": -5.27, "asymmetry": 0.86, "Vzz_axis": "along b", "isotope": "51V", "quadrupole_coupling_size_MHz": 6.63, "highest_NQR_line_MHz": 1.31}, "V4": {"Vzz_1e21_V_per_m2": 2.29, "asymmetry": 0.12, "Vzz_axis": "along c (towards a neighbouring O)", "isotope": "51V", "quadrupole_coupling_size_MHz": 2.88, "highest_NQR_line_MHz": 0.616}, "O1": {"Vzz_1e21_V_per_m2": 1.17, "asymmetry": 0.73, "isotope": "17O", "quadrupole_coupling_size_MHz": 0.726, "highest_NQR_line_MHz": 0.201}, "O2": {"Vzz_1e21_V_per_m2": -1.4, "asymmetry": 0.27, "isotope": "17O", "quadrupole_coupling_size_MHz": 0.868, "highest_NQR_line_MHz": 0.257}, "O3": {"Vzz_1e21_V_per_m2": 3.0, "asymmetry": 0.7, "isotope": "17O", "quadrupole_coupling_size_MHz": 1.86, "highest_NQR_line_MHz": 0.517}, "O4": {"Vzz_1e21_V_per_m2": -0.95, "asymmetry": 0.09, "isotope": "17O", "quadrupole_coupling_size_MHz": 0.587, "highest_NQR_line_MHz": 0.176}, "O5": {"Vzz_1e21_V_per_m2": 1.4, "asymmetry": 0.65, "isotope": "17O", "quadrupole_coupling_size_MHz": 0.867, "highest_NQR_line_MHz": 0.243}, "O6": {"Vzz_1e21_V_per_m2": -3.63, "asymmetry": 0.55, "isotope": "17O", "quadrupole_coupling_size_MHz": 2.24, "highest_NQR_line_MHz": 0.639}, "O7": {"Vzz_1e21_V_per_m2": -1.61, "asymmetry": 0.43, "isotope": "17O", "quadrupole_coupling_size_MHz": 0.999, "highest_NQR_line_MHz": 0.29}, "O8": {"Vzz_1e21_V_per_m2": -0.78, "asymmetry": 0.57, "isotope": "17O", "quadrupole_coupling_size_MHz": 0.485, "highest_NQR_line_MHz": 0.138}}}, "ground_state": {"method": "r²SCAN+U", "program": "dft", "energy_above_hull_meV_per_atom": 95, "magnetic_order": "ferromagnetic"}, "notes_on_the_results": {"notes": ["By Löwdin's projections, V1's d orbitals hold 3.26 electrons, and dxy + dx²−y² − (dxz + dyz)/2 − dz² is +0.46, with z along the axis of Vzz; V2's d orbitals hold 3.21 electrons, and dxy + dx²−y² − (dxz + dyz)/2 − dz² is +0.50, with z along the axis of Vzz; V3's d orbitals hold 3.29 electrons, and dxy + dx²−y² − (dxz + dyz)/2 − dz² is −0.43, with z along the axis of Vzz. These counts move charge from anions to cations, so they compare only between sites with like neighbours, and to about 0.03 electron. A positive imbalance makes Vzz more positive, but uneven p orbitals, which aren't counted, often outweigh it.", "Where the asymmetry is near 1, Vzz's sign and axis say little.", "The remaining notes are on the crystal's structure and ground state.", "Another structure of this formula, one from the Materials Project in space group C2/m, lies 28 meV per atom below the crystal.", "The electrons with a U may settle in several states, and this is the lowest that a search found in this cell."]}, "run_times": {"this_property": ["r²SCAN+U single point with electric field gradients (13 atoms, 1,296 k-points, spin-polarised): 2.4 min on 16 vCPUs (AMD EPYC).", "r²SCAN+U single point (13 atoms, 1,296 k-points, spin-polarised): 2.0 min on 16 vCPUs (AMD EPYC).", "Together these used 70 vCPU-minutes."]}}